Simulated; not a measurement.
{"formula": "Na3Mn4Te6", "space_group": "C2/m", "property": "Bader charges", "method": {"name": "r²SCAN+rVV10, with Bader's analysis of the density", "program": "our DFT code", "known_error": "In our tests on over 100 crystals, our DFT code's and VASP's mean charges of an element differed by 0.01 e in the median, and by about 0.3 e at most, in perchlorates, where our DFT code's match a calculation with all the electrons."}, "notes": ["A Bader charge is not an oxidation state: in a salt it's usually smaller, and in an alloy it also counts how the atoms share the space.", "Our own script averages the atoms' charges, and gives any maximum of the density on a bond between two like atoms of a non-metal or metalloid to those atoms.", "Electrons between the atoms, as in an electride, count as an atom's unless the density has a maximum there.", "The values leave out spin–orbit coupling.", "The remaining notes are on the crystal's structure and ground state.", "r²SCAN+rVV10 can give a metal moments that are too large, or that the real one lacks, and can choose the wrong order."], "values": {"mean_charges_e": {"Na": 0.85, "Mn": 0.91, "Te": -1.03}, "mean_basin_volumes_Å3": {"Na": 10.1, "Mn": 16.1, "Te": 47.7}}, "structure": {"cell": {"a": 7.524, "b": 13.244, "c": 7.649, "beta": 90.79}, "sites": [["Na", "2a", 0, 0, 0], ["Na", "4g", 0, 0.3411, 0], ["Mn", "8j", 0.1774, 0.1614, 0.3832], ["Te", "4i", 0.3406, 0, 0.2574], ["Te", "8j", 0.1645, 0.1673, 0.7363]], "relaxed_in": "r²SCAN+rVV10", "starting_structure": "a calculated one from the Materials Project"}, "ground_state": {"method": "r²SCAN+rVV10", "program": "our DFT code", "energy_above_hull_meV_per_atom": 44, "magnetic_order": "antiferromagnetic"}, "run_times": {"this_property": ["Our DFT code, r²SCAN+rVV10 single point with Bader charges (13 atoms, 240 k-points, spin-polarised): 1.8 min on 16 vCPUs (AMD EPYC)."]}}